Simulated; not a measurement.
{"formula": "Li8Ta2O9", "space_group": "P-1", "property": "point defect", "of": {"defect": "interstitial H"}, "method": {"name": "HSE06 supercell at one k-point, with the atoms held where r²SCAN left them after a search in PBEsol, and corrected for its size", "program": "VASP 6.6.1, with our DFT code for the band gap and the permittivities, and pydefect 0.10.1 for the correction", "known_error": "Hydrogen's levels were 0.09 eV from measured ones on average in eight semiconductors, though in wide gaps it came out deep where a shallow state is also seen."}, "notes": ["Charges from +1 to −1 were calculated, in a supercell of 152 atoms whose images lie 8.8 Å apart. There, at one mean-value k-point, away from Γ, VASP relaxed ten defect structures with PBEsol, and then, with r²SCAN, the best at each charge that the defect held. A relaxation stops, often at its first step in the second functional, once it is predicted to gain under 4 meV more in the first or 8 meV in the second, and that gain is counted. One that runs out of steps may have up to 50 meV left. The size correction (after Kumagai and Oba) uses a static permittivity of 15.5 to 18.0 by axis.", "Only its likeliest places were calculated, so a lower one may have been missed. Only the nearest neighbours are listed, so longer bonds may be left out.", "In such a compound of Ta, HSE06's gap may be too wide as well as too narrow, and the levels' depths err with it.", "The remaining notes are on the crystal's structure and ground state.", "In a wide-gap oxide of Ti, V, Nb, Ta, Mo or W, the gap in r²SCAN is typically 0 to 15% below the measured edge of absorption, by our tests."], "values": {"host_band_gap_eV": 5.57, "stable_charges": [1, -1], "transition_levels": [{"charges": "+1/-1", "above_valence_band_eV": 3.56, "below_conduction_band_eV": 2.01}]}, "structure": {"cell": {"a": 5.846, "b": 8.753, "c": 15.172, "alpha": 87.21, "beta": 79.21, "gamma": 70.63}, "sites": [["Li", "2i", 0.0259, 0.1259, 0.0415], ["Li", "2i", 0.0695, 0.6217, 0.4637], ["Li", "2i", 0.0909, 0.878, 0.7354], ["Li", "2i", 0.0976, 0.4095, 0.1404], ["Li", "2i", 0.1726, 0.6242, 0.237], ["Li", "2i", 0.1753, 0.8704, 0.5369], ["Li", "2i", 0.2061, 0.3729, 0.9603], ["Li", "2i", 0.242, 0.9095, 0.3479], ["Li", "2i", 0.287, 0.6269, 0.0493], ["Li", "2i", 0.2897, 0.3757, 0.764], ["Li", "2i", 0.3292, 0.1295, 0.4459], ["Li", "2i", 0.3716, 0.8388, 0.1587], ["Li", "2i", 0.4188, 0.379, 0.5219], ["Li", "2i", 0.4405, 0.877, 0.9794], ["Li", "2i", 0.4481, 0.1237, 0.2623], ["Li", "2i", 0.4727, 0.6602, 0.6468], ["Ta", "2i", 0.0077, 0.375, 0.3487], ["Ta", "2i", 0.1403, 0.1231, 0.8558], ["Ta", "2i", 0.2427, 0.129, 0.6391], ["Ta", "2i", 0.391, 0.6254, 0.8543], ["O", "2i", 0.0223, 0.355, 0.857], ["O", "2i", 0.0361, 0.1384, 0.5549], ["O", "2i", 0.0408, 0.874, 0.2524], ["O", "2i", 0.1021, 0.3766, 0.6591], ["O", "2i", 0.1005, 0.6351, 0.9401], ["O", "2i", 0.1304, 0.1434, 0.3433], ["O", "2i", 0.1459, 0.8889, 0.0632], ["O", "2i", 0.194, 0.6238, 0.7496], ["O", "2i", 0.205, 0.3852, 0.4359], ["O", "2i", 0.2641, 0.8733, 0.8414], ["O", "2i", 0.277, 0.6128, 0.5605], ["O", "2i", 0.3088, 0.3724, 0.247], ["O", "2i", 0.3413, 0.1117, 0.9426], ["O", "2i", 0.3591, 0.8968, 0.6425], ["O", "2i", 0.4217, 0.1255, 0.7501], ["O", "2i", 0.4231, 0.3627, 0.0569], ["O", "2i", 0.4753, 0.8556, 0.441], ["O", "2i", 0.4886, 0.6056, 0.1559]], "relaxed_in": "r²SCAN", "starting_structure": "a guess, made by putting other elements into another crystal's structure, and relaxing or resizing it with learned potentials"}, "ground_state": {"method": "r²SCAN", "program": "our DFT code", "energy_above_hull_meV_per_atom": 0, "magnetic_order": "none"}, "notes_on_the_results": {"notes": ["VASP then ran HSE06 on four of the defect's structures and on the perfect cell, with the atoms held. Those are the states that were stable in r²SCAN or might become so, and the hybrid hasn't tested any other charge. The valence-band top is the perfect cell's highest level, moved by r²SCAN's step from its k-point to the true top, and the gap of 5.6 eV is HSE06's by our DFT code. These values leave out spin–orbit coupling, which narrows the ground state's gap by 0.03 eV.", "As the Fermi level rises through the gap, the defect's charge goes from +1 to −1. (+1/−1) lies 3.56 eV above the valence-band top and 2.01 eV below the conduction-band bottom. It takes more than one electron at once (negative U), and there the charge 0 lies 1.53 eV higher.", "Counting from the valence-band top, the study from r²SCAN's energies, in the same gap, has (+1/−1) at 3.44 eV.", "At a charge of +1, it has 1 O at 0.99 Å. At a charge of −1, it has 6 Li at 1.94 to 2.26 Å."]}, "run_times": {"this_property": ["Our DFT code, r²SCAN single point (76 atoms, 16 k-points): 16 s on 16 vCPUs (AMD EPYC).", "Our DFT code, HSE06 single point with band energies (76 atoms, 12 k-points, bands at 6 k-points): 6.6 min on 32 vCPUs (AMD EPYC).", "Our DFT code, r²SCAN single point with band energies (76 atoms, 30 k-points, bands at 4 k-points): 20 s on 16 vCPUs (AMD EPYC).", "Our DFT code, r²SCAN DFPT Γ-point phonons, permittivity and Born charges with their ground state (76 atoms, 16 k-points, further k-points of its own for the field's response): 7.3 min on 16 vCPUs (AMD EPYC).", "pydefect, finite-size charge corrections, 16 runs: 2 to 7 s each on 4 vCPUs, summing to 53 s.", "Its runs, timed or not, include those on the perfect crystal, and the semilocal search for the defect's structures."]}}